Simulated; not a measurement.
{"material": "Pm-3m VRh₃(110) on Fm-3m NbC(100)", "family": "joints between two conductors", "design": {"substrate": "NbC", "film": "VRh3", "fit": 1}, "method": "One abrupt interface between two stoichiometric slabs in vacuum, at 0 K, with the film strained to the substrate. Indices are on the axes of each space group's standard setting. Each crystal was relaxed beforehand in r²SCAN+rVV10 in VASP. The learned potential PET-MAD ranked its faces and endings, and with D3 chose the arrangement, and but for magnetic metals and some other magnets set the film's thinning and inner displacements and each slab's far face, which DFT holds as they are. r²SCAN+rVV10 in our DFT code (PAW, 480 eV, dipole correction) relaxed up to 6 Å on each side of the interface, and the same atoms of each slab alone, for up to three pairs of endings. The values are those of the pair with the highest work of separation less the cost of its two cuts, which is the potential's less what the bare slabs gain in DFT.", "check_against_measurements": {"summary": "The works were compared with published values for 30 pairs. The 6 pairs of solid elements, whose values rest on estimated surface energies, were 0.27 J/m² off (root mean square), but the 24 of a metal on a carbide, nitride or boride, mostly measured as liquid drops and then raised by 28% (the median by which the solid metals' calculated surface energies exceed their liquids' measured surface tensions), were 1.3 J/m² too high on average, and their differences hardly beat predicting none (1.15 against 1.26 J/m²). The work functions of 41 faces, nearly all of elements, were 0.31 eV off, and 0.11 eV too low on average. Works between other compounds, and the distance, are unchecked. About a fifth of the library was added after this comparison: most of its magnets, ordered alloys and semimetals, every crystal of over 24 atoms, and those with Pr, Nd or a noble gas.", "properties": {"work of separation": {"bar": "missed, with an error in a change of 1.18 J/m², against a bar of 0.45 and 1.44 for predicting no change", "least_change_taken_as_resolved": "1.45 J/m²"}, "contact potential": {"bar": "missed, with an error in a change of 0.41 eV, against a bar of 0.30 and 0.82 for predicting no change", "least_change_taken_as_resolved": "0.45 eV"}}}, "warnings": ["Nothing tests how far the two crystals would react in time, or whether this interface could be grown. Other faces, endings or oxygen contents can give very different values."], "substrate": {"formula": "NbC", "space_group": "Fm-3m", "lattice_lengths_A": [4.475, 4.475, 4.475], "face": "(100)", "cells_in_the_ending": 1, "outer_planes_before_relaxing": "NbC, NbC at 2.2 Å", "on_the_relaxed_bare_face": "each element's outermost atom lies at a depth of 0.0 Å for C and 0.2 Å for Nb", "bare_work_function_eV": 3.74}, "film": {"formula": "VRh3", "space_group": "Pm-3m", "lattice_lengths_A": [3.769, 3.769, 3.769], "face": "(110)", "cells_in_the_ending": 1, "outer_planes_before_relaxing": "Rh₂, VRh at 1.3 Å, Rh₂ at 2.7 Å", "on_the_relaxed_bare_face": "each element's outermost atom lies at a depth of 0.0 Å for Rh and 1.2 Å for V", "note": "The lattice lengths are the unstrained crystal's, and the bare levels the strained film's.", "bare_work_function_eV": 4.35}, "fit": "3 cells of VRh₃(110) on 6 of NbC(100), with [1-11] along [011], in 60.1 Å² and 132 atoms; the film is strained by +2.8% and −3.1% in the plane and +0.2% along its normal", "values": {"work_of_separation_J_per_m2": 3.3, "shortest_distance_across_A": 2.03, "contact_potential_eV": 0.61}, "standard_errors": {}, "definitions": {"work_of_separation_J_per_m2": "The energy to part the interface into two relaxed slabs, with the film still strained.", "shortest_distance_across_A": "The shortest distance between an atom of the substrate and one of the film.", "contact_potential_eV": "The film's work function less the substrate's, on the bare faces that join."}, "search": ["the learned potential PET-MAD, with D3's dispersion, relaxed 30 placings of 3 pairs of endings, and has a work of separation of 3.48 J/m² for this one", "NbC ends, before relaxing and in one cell of its face, in NbC, NbC at 2.2 Å", "VRh₃ ends, before relaxing and in one cell of its face, in Rh₂, VRh at 1.3 Å, Rh₂ at 2.7 Å"], "other_endings": ["in the same DFT with VRh₃ ending in Rh, VRh at 1.3 Å, Rh₂ at 2.7 Å (the cut goes through a plane of Rh₂, and leaves it partly filled, with Rh), which ranks 0.19 J/m² behind: contact potential +0.46 eV and work of separation 3.27 J/m², with a bare work function of 4.20 eV for VRh₃ and V–C nearest across (its joined cell's furthest atom, of Rh, moved 1.11 Å; less sure, for a rearranged bare slab)", "in the same DFT with VRh₃ ending in VRh, Rh₂ at 1.3 Å, VRh at 2.7 Å, which ranks 0.31 J/m² behind: contact potential +0.62 eV and work of separation 2.98 J/m², with a bare work function of 4.36 eV for VRh₃ and V–C nearest across (its joined cell's furthest atom, of V, moved 0.98 Å)"], "bonding": "shortest distance across 2.03 Å (Rh–C, the film's atom first); contacts within 1.17 times their covalent radii and 0.7 Å of both atoms' shortest: Rh–C 10.0 per nm² at 2.03–2.30 Å, Rh–Nb 10.0 per nm² at 2.52–2.78 Å", "structure": {"cell_A": [[6.329, 0.0, 0.0], [0.0, 9.493, 0.0], [0.0, 0.0, 38.4]], "symbols": "Nb C Nb C Nb C Nb C Nb C Nb C Nb C Nb C Nb C Nb C Nb C Nb C Nb C Nb C Nb C Nb C Nb C Nb C Nb C Nb C Nb C Nb C Nb C Nb C Nb C Nb C Nb C Nb C Nb C Nb C Nb C Nb C Nb C Nb C Nb C Nb C V Rh Rh Rh V Rh Rh Rh V Rh Rh Rh V Rh Rh Rh V Rh Rh Rh V Rh Rh Rh V Rh Rh Rh V Rh Rh Rh V Rh Rh Rh V Rh Rh Rh V Rh Rh Rh V Rh Rh Rh V Rh Rh Rh V Rh Rh Rh V Rh Rh Rh", "substrate_atoms": 72, "positions_from_the_learned_potential_A": [[1.59, 1.58, 6.84], [0.0, 0.0, 6.62], [0.0, 9.49, 8.96], [1.58, 1.58, 8.9], [1.58, 1.58, 11.16], [0.0, 0.0, 11.16], [6.32, 9.49, 13.4], [1.59, 1.58, 13.42], [1.63, 1.58, 15.68], [0.01, 0.02, 15.59], [6.27, 0.01, 17.72], [1.6, 1.58, 17.87], [1.59, 4.75, 6.84], [0.0, 3.16, 6.62], [0.0, 3.16, 8.96], [1.58, 4.75, 8.9], [1.58, 4.75, 11.16], [0.0, 3.16, 11.16], [0.01, 3.17, 13.42], [1.58, 4.74, 13.42], [1.54, 4.75, 15.68], [0.0, 3.12, 15.66], [6.3, 3.06, 17.78], [1.58, 4.75, 17.89], [1.59, 7.91, 6.84], [0.0, 6.33, 6.62], [0.0, 6.33, 8.96], [1.58, 7.91, 8.9], [1.58, 7.91, 11.16], [0.0, 6.33, 11.16], [0.02, 6.33, 13.46], [1.59, 7.92, 13.43], [1.58, 7.91, 15.67], [0.02, 6.35, 15.7], [0.02, 6.4, 17.86], [1.59, 7.91, 18.13], [4.75, 1.58, 6.84], [3.17, 0.0, 6.62], [3.17, 9.49, 8.96], [4.75, 1.58, 8.9], [4.75, 1.58, 11.16], [3.16, 0.0, 11.16], [3.17, 0.01, 13.46], [4.75, 1.59, 13.41], [4.69, 1.56, 15.64], [3.15, 9.47, 15.7], [3.15, 9.42, 17.85], [4.73, 1.58, 17.92], [4.75, 4.75, 6.84], [3.17, 3.16, 6.62], [3.17, 3.16, 8.96], [4.75, 4.75, 8.9], [4.75, 4.75, 11.16], [3.16, 3.16, 11.16], [3.17, 3.17, 13.43], [4.76, 4.75, 13.41], [4.81, 4.77, 15.64], [3.17, 3.2, 15.66], [3.2, 3.27, 17.79], [4.76, 4.75, 17.92], [4.75, 7.91, 6.84], [3.17, 6.33, 6.62], [3.17, 6.33, 8.96], [4.75, 7.91, 8.9], [4.75, 7.91, 11.16], [3.16, 6.33, 11.16], [3.16, 6.33, 13.4], [4.75, 7.9, 13.37], [4.75, 7.91, 15.57], [3.16, 6.31, 15.59], [3.23, 6.32, 17.72], [4.75, 7.91, 17.87], [0.52, 1.58, 31.63], [4.74, 3.16, 31.78], [2.62, 2.37, 30.61], [0.53, 3.96, 30.61], [4.74, 3.16, 29.22], [0.52, 1.58, 29.21], [0.52, 3.96, 27.89], [2.64, 2.37, 27.89], [0.53, 1.58, 26.56], [4.74, 3.16, 26.56], [2.63, 2.37, 25.22], [0.53, 3.95, 25.22], [4.74, 3.16, 23.8], [0.53, 1.61, 23.9], [0.52, 3.96, 22.51], [2.63, 2.36, 22.5], [0.46, 1.58, 21.32], [4.74, 3.16, 21.16], [2.27, 1.95, 19.8], [0.88, 4.35, 19.81], [2.63, 4.75, 31.63], [0.52, 6.33, 31.78], [4.73, 5.54, 30.61], [2.64, 7.12, 30.61], [0.52, 6.33, 29.22], [2.63, 4.75, 29.21], [2.63, 7.12, 27.89], [4.75, 5.54, 27.89], [2.63, 4.74, 26.56], [0.53, 6.33, 26.56], [4.74, 5.54, 25.22], [2.63, 7.12, 25.22], [0.52, 6.32, 23.89], [2.63, 4.72, 23.9], [2.62, 7.07, 22.62], [4.73, 5.5, 22.56], [2.69, 4.77, 21.32], [0.46, 6.4, 21.35], [4.72, 5.46, 19.89], [2.6, 7.15, 20.02], [4.74, 7.91, 31.63], [2.63, 9.49, 31.78], [0.51, 8.7, 30.61], [4.75, 0.79, 30.61], [2.63, 9.49, 29.22], [4.74, 7.91, 29.21], [4.74, 0.79, 27.89], [0.53, 8.7, 27.89], [4.74, 7.91, 26.56], [2.63, 9.49, 26.56], [0.53, 8.7, 25.22], [4.74, 0.79, 25.22], [2.64, 0.02, 23.9], [4.74, 7.91, 23.88], [4.76, 0.82, 22.56], [0.54, 8.75, 22.62], [4.75, 7.91, 21.17], [2.7, 9.41, 21.35], [0.56, 8.67, 20.02], [4.77, 0.86, 19.89]], "relaxed_positions_A": [[1.59, 1.58, 6.84], [0.0, 0.0, 6.62], [0.0, 9.49, 8.96], [1.58, 1.58, 8.9], [1.58, 1.58, 11.16], [0.0, 0.0, 11.16], [6.34, 9.51, 13.39], [1.58, 1.58, 13.38], [1.58, 1.58, 15.63], [-0.01, 0.0, 15.61], [6.29, 0.01, 17.74], [1.58, 1.58, 17.85], [1.59, 4.75, 6.84], [0.0, 3.16, 6.62], [0.0, 3.16, 8.96], [1.58, 4.75, 8.9], [1.58, 4.75, 11.16], [0.0, 3.16, 11.16], [-0.0, 3.17, 13.41], [1.58, 4.74, 13.38], [1.58, 4.75, 15.63], [0.0, 3.15, 15.65], [6.29, 3.1, 17.77], [1.58, 4.75, 17.85], [1.59, 7.91, 6.84], [0.0, 6.33, 6.62], [0.0, 6.33, 8.96], [1.58, 7.91, 8.9], [1.58, 7.91, 11.16], [0.0, 6.33, 11.16], [-0.01, 6.33, 13.4], [1.58, 7.91, 13.39], [1.58, 7.91, 15.57], [0.01, 6.33, 15.65], [0.01, 6.39, 17.8], [1.58, 7.91, 18.14], [4.75, 1.58, 6.84], [3.17, 0.0, 6.62], [3.17, 9.49, 8.96], [4.75, 1.58, 8.9], [4.75, 1.58, 11.16], [3.16, 0.0, 11.16], [3.17, -0.0, 13.4], [4.75, 1.58, 13.38], [4.71, 1.57, 15.59], [3.15, 9.49, 15.65], [3.15, 9.43, 17.8], [4.75, 1.58, 17.92], [4.75, 4.75, 6.84], [3.17, 3.16, 6.62], [3.17, 3.16, 8.96], [4.75, 4.75, 8.9], [4.75, 4.75, 11.16], [3.16, 3.16, 11.16], [3.17, 3.16, 13.41], [4.74, 4.75, 13.38], [4.78, 4.75, 15.59], [3.16, 3.17, 15.65], [3.2, 3.23, 17.77], [4.74, 4.75, 17.92], [4.75, 7.91, 6.84], [3.17, 6.33, 6.62], [3.17, 6.33, 8.96], [4.75, 7.91, 8.9], [4.75, 7.91, 11.16], [3.16, 6.33, 11.16], [3.16, 6.32, 13.4], [4.75, 7.91, 13.36], [4.75, 7.91, 15.57], [3.17, 6.33, 15.61], [3.21, 6.32, 17.74], [4.75, 7.91, 17.75], [0.52, 1.59, 31.67], [4.74, 3.17, 31.82], [2.62, 2.38, 30.65], [0.53, 3.96, 30.65], [4.74, 3.17, 29.26], [0.52, 1.59, 29.25], [0.52, 3.96, 27.93], [2.64, 2.38, 27.93], [0.52, 1.58, 26.6], [4.74, 3.17, 26.6], [2.63, 2.38, 25.26], [0.52, 3.96, 25.26], [4.74, 3.17, 23.85], [0.53, 1.61, 23.94], [0.53, 3.96, 22.53], [2.63, 2.37, 22.53], [0.44, 1.57, 21.37], [4.74, 3.17, 21.24], [2.15, 1.89, 19.77], [1.01, 4.43, 19.77], [2.63, 4.75, 31.67], [0.52, 6.33, 31.82], [4.73, 5.54, 30.65], [2.64, 7.13, 30.65], [0.52, 6.33, 29.26], [2.63, 4.75, 29.25], [2.63, 7.12, 27.93], [4.74, 5.54, 27.93], [2.63, 4.75, 26.6], [0.52, 6.33, 26.6], [4.74, 5.54, 25.26], [2.63, 7.12, 25.26], [0.53, 6.33, 23.92], [2.63, 4.72, 23.94], [2.64, 7.07, 22.66], [4.74, 5.51, 22.59], [2.71, 4.77, 21.37], [0.47, 6.39, 21.39], [4.74, 5.43, 19.89], [2.63, 7.18, 20.05], [4.74, 7.92, 31.67], [2.63, 9.5, 31.82], [0.51, 8.71, 30.65], [4.75, 0.8, 30.65], [2.63, 9.5, 29.26], [4.74, 7.91, 29.25], [4.74, 0.8, 27.93], [0.53, 8.7, 27.93], [4.74, 7.91, 26.6], [2.63, 9.5, 26.6], [0.52, 8.7, 25.26], [4.74, 0.79, 25.26], [2.63, 0.01, 23.92], [4.74, 7.91, 23.93], [4.75, 0.82, 22.59], [0.52, 8.75, 22.65], [4.75, 7.92, 21.21], [2.69, 9.44, 21.39], [0.53, 8.64, 20.05], [4.75, 0.9, 19.89]], "largest_force_eV_per_A": 0.054}, "run_times": ["structure search with the learned potential PET-MAD and D3 (132 atoms): 173 s on 16 vCPUs (AMD EPYC).", "r²SCAN+rVV10 relaxation of a slab in our DFT code, 7 runs (60 to 132 atoms): 61 to 1,165 s each on 16 vCPUs (AMD EPYC, Intel Xeon).", "r²SCAN+rVV10 single point of a slab in our DFT code, 7 runs (60 to 132 atoms): 54 to 528 s each on 16 vCPUs (AMD EPYC, Intel Xeon)."]}